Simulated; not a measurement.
{"formula": "CuInO(PO4)", "space_group": "Pnma", "property": "phonon spectrum", "method": {"name": "harmonic phonons by finite displacements in r²SCAN", "program": "The DFT code for the forces and phonopy 4.13 for the interpolation, with our own scripts for the force constants and sums", "known_error": "In our tests of r²SCAN on magnetic insulators, mostly with a U, the highest optical frequency at Γ, without any longitudinal shift, was typically 1% from the measured one and at worst 35% (17 crystals), and the entropy, which lacks the spins' part, up to 22% too low (4)."}, "notes": ["The force constants are from frozen waves at 8 distinct wavevectors, on a superlattice that is at least 13 Å across.", "Its magnetic state has less symmetry than its space group, as has any distortion that comes with it, which can split modes, and where it makes two kinds of one named point, the softer is listed.", "The LO–TO splitting is from Born charges and ε∞ found by perturbation theory with PBEsol+U, on the crystal as relaxed in PBEsol+U, with a U of 7 eV on Cu, so the longitudinal modes and the highest frequency are less sure than the rest.", "The optical frequencies at Γ are without the shift of the longitudinal modes.", "The sums over the modes are given whether or not the crystal survives to each temperature, and leave out anharmonicity, thermal expansion and the spins' part.", "An instability between the calculated wavevectors could be missed, as could a weak one to a uniform strain.", "The Debye temperature is that of a Debye spectrum with the same mean frequency, and can lie far from the usual one, which rests on the sound waves.", "The dispersion's lines are in the reciprocal axes of the conventional cell, and run from Γ up to the wave that doubles the primitive cell. A point with * is interpolated, which is least sure for the lowest branches, and can make a real mode imaginary. At ζ = 0 the longitudinal modes have their shift for that direction. The moments make some equivalent directions unlike. Each line is only one of those, and its indices don't say which. Only the lowest and the highest modes are listed, and … stands for the rest.", "Wavevectors q are in the reciprocal axes of the conventional cell.", "The remaining notes are on the crystal's structure and ground state.", "r²SCAN can choose the wrong magnetic order, or give one to a crystal that really has none."], "caution": "The crystal's structure or ground state is in some doubt; see the notes after the results.", "values": {"has_imaginary_modes": false, "highest_frequency_cm-1": 1174, "optical_frequencies_at_gamma_cm-1": [56, 63, 85, 97, 111, 113, 116, 117, 118, 126, 129, 133, 133, 134, 143, 144, 145, 147, 155, 158, 166, 168, 174, 175, 188, 198, 203, 204, 206, 235, 255, 263, 264, 268, 270, 277, 287, 293, 294, 330, 332, 334, 348, 349, 350, 382, 385, 392, 405, 414, 414, 422, 424, 452, 466, 474, 475, 481, 483, 504, 505, 541, 543, 549, 561, 562, 565, 566, 566, 567, 571, 573, 580, 612, 621, 626, 626, 961, 962, 971, 974, 974, 977, 980, 981, 1033, 1042, 1080, 1085, 1109, 1112, 1121, 1141], "highest_longitudinal_frequency_at_gamma_cm-1": 1174, "frequencies_at_zone_boundary_cm-1": {"q = (1/2, 0, 0)": [50, 50, 74, 74, 88, 88, 103, 103, 107, 107, 119, 119, 119, 119, 132, 132, 132, 132, 142, 142, 146, 146, 168, 168, 180, 180, 195, 195, 199, 199, 201, 201, 252, 252, 261, 261, 266, 266, 277, 277, 296, 296, 337, 338, 341, 341, 349, 349, 384, 384, 398, 398, 415, 415, 424, 424, 458, 458, 478, 478, 486, 486, 504, 505, 540, 541, 562, 562, 565, 565, 567, 567, 572, 572, 586, 586, 617, 617, 632, 632, 961, 962, 974, 974, 974, 974, 980, 980, 1036, 1036, 1081, 1081, 1116, 1116, 1164, 1164], "q = (0, 0, 1/2)": [62, 63, 70, 70, 73, 73, 89, 89, 94, 94, 116, 116, 125, 125, 128, 128, 135, 135, 139, 139, 152, 152, 161, 161, 187, 187, 194, 194, 197, 198, 202, 202, 252, 252, 264, 264, 271, 271, 278, 278, 310, 310, 332, 332, 335, 335, 354, 354, 373, 373, 400, 400, 426, 426, 438, 438, 465, 465, 473, 473, 478, 478, 505, 505, 538, 539, 554, 554, 557, 557, 567, 567, 578, 578, 580, 580, 616, 616, 634, 634, 963, 964, 972, 972, 976, 976, 986, 986, 1046, 1046, 1092, 1092, 1115, 1115, 1151, 1151], "q = (1/2, 0, 1/2)": [63, 63, 73, 73, 84, 84, 88, 89, 94, 94, 109, 109, 124, 124, 143, 143, 144, 144, 147, 148, 150, 150, 172, 172, 176, 176, 181, 181, 195, 195, 204, 204, 255, 255, 264, 264, 268, 268, 283, 284, 298, 298, 330, 331, 337, 337, 352, 352, 371, 371, 399, 400, 426, 427, 431, 431, 462, 462, 472, 472, 480, 480, 505, 505, 542, 542, 554, 554, 564, 564, 565, 565, 578, 578, 584, 584, 621, 622, 627, 627, 964, 964, 971, 971, 977, 977, 984, 984, 1050, 1050, 1066, 1067, 1116, 1116, 1169, 1169], "q = (0, 1/2, 0)": [64, 64, 81, 81, 92, 92, 98, 98, 122, 122, 125, 125, 126, 126, 135, 135, 142, 142, 149, 149, 160, 160, 165, 165, 178, 178, 189, 189, 201, 201, 212, 212, 237, 237, 257, 257, 267, 267, 277, 277, 309, 309, 315, 315, 319, 319, 324, 324, 400, 400, 410, 410, 421, 421, 423, 423, 462, 462, 467, 467, 496, 496, 508, 508, 544, 544, 547, 547, 557, 557, 564, 564, 580, 580, 585, 585, 619, 619, 626, 626, 964, 964, 972, 972, 980, 980, 1004, 1004, 1062, 1062, 1071, 1071, 1110, 1110, 1131, 1131], "q = (0, 1/2, 1/2)": [76, 76, 86, 86, 90, 90, 96, 96, 112, 112, 117, 117, 117, 117, 139, 139, 154, 154, 156, 156, 165, 165, 165, 165, 175, 175, 187, 187, 197, 197, 212, 212, 248, 248, 255, 255, 268, 268, 273, 273, 303, 303, 316, 316, 318, 318, 328, 328, 394, 394, 413, 413, 420, 420, 422, 422, 470, 470, 472, 472, 493, 493, 501, 501, 542, 542, 547, 547, 559, 559, 569, 569, 571, 571, 588, 588, 618, 618, 630, 630, 966, 966, 966, 966, 981, 981, 987, 987, 1048, 1048, 1093, 1093, 1122, 1122, 1128, 1128], "q = (1/2, 1/2, 0)": [82, 82, 82, 82, 95, 95, 95, 95, 118, 118, 118, 118, 136, 136, 136, 136, 148, 148, 148, 148, 168, 168, 169, 169, 180, 180, 180, 180, 200, 200, 200, 200, 244, 244, 244, 244, 278, 278, 278, 278, 311, 311, 311, 311, 320, 320, 320, 320, 407, 407, 407, 407, 421, 421, 422, 422, 465, 465, 465, 465, 499, 499, 499, 499, 546, 546, 546, 546, 566, 566, 566, 566, 579, 579, 579, 579, 624, 624, 624, 624, 971, 971, 971, 971, 984, 984, 984, 984, 1060, 1060, 1060, 1060, 1132, 1132, 1132, 1132], "q = (1/2, 1/2, 1/2)": [90, 90, 90, 90, 101, 101, 101, 101, 117, 117, 117, 117, 140, 140, 140, 140, 145, 145, 145, 145, 152, 152, 152, 152, 184, 184, 184, 184, 213, 213, 213, 213, 241, 241, 241, 241, 274, 274, 274, 274, 312, 312, 312, 312, 319, 319, 319, 319, 404, 404, 404, 404, 420, 420, 420, 420, 472, 472, 472, 472, 495, 495, 495, 495, 543, 543, 544, 544, 565, 565, 565, 565, 584, 584, 584, 584, 623, 623, 624, 624, 966, 966, 966, 966, 985, 985, 985, 985, 1061, 1061, 1061, 1061, 1134, 1134, 1134, 1134]}, "dispersion_cm-1": {"(ζ, 0, 0)": {"ζ = 0": [0, 0, 0, 56, 63, 85, 97, 111, 113, 116, 117, 118, 126, 129, 133, 133, 134, "…", 1086, 1109, 1121, 1141, 1174], "ζ = 1/4*": [28, 38, 59, 61, 68, 96, 100, 104, 109, 111, 111, 118, 119, 129, 132, "…", 1083, 1112, 1119, 1150, 1172], "ζ = 1/2": [50, 50, 74, 74, 88, 88, 103, 103, 107, 107, 119, 119, 119, 119, 132, 132, 132, 132, 142, 142, 146, 146, 168, "…", 980, 980, 1036, 1036, 1081, 1081, 1116, 1116, 1164, 1164]}, "(0, ζ, 0)": {"ζ = 0": [0, 0, 0, 56, 63, 85, 97, 111, 113, 116, 117, 120, 126, 129, 133, 134, 142, "…", 1085, 1109, 1112, 1121, 1141], "ζ = 1/4*": [33, 44, 74, 75, 85, 88, 103, 104, 111, 114, 119, 119, 125, 126, 129, "…", 1078, 1109, 1112, 1124, 1138], "ζ = 1/2": [64, 64, 81, 81, 92, 92, 98, 98, 122, 122, 125, 125, 126, 126, 135, 135, 142, 142, 149, 149, 160, 160, 165, 165, 178, 178, 189, 189, 201, 201, "…", 1004, 1004, 1062, 1062, 1071, 1071, 1110, 1110, 1131, 1131]}, "(0, 0, ζ)": {"ζ = 0": [0, 0, 0, 56, 63, 85, 97, 111, 113, 116, 117, 118, 126, 129, 133, 133, 134, "…", 1091, 1109, 1112, 1121, 1170], "ζ = 1/4*": [39, 40, 62, 62, 74, 78, 99, 100, 102, 103, 108, 113, 120, 121, 125, "…", 1092, 1110, 1118, 1129, 1165], "ζ = 1/2": [62, 63, 70, 70, 73, 73, 89, 89, 94, 94, 116, 116, 125, 125, 128, 128, 135, 135, 139, 139, 152, 152, "…", 1046, 1092, 1092, 1115, 1115, 1151, 1151]}}, "density_of_states": {"bin_width_cm-1": 100, "percent_of_modes": [8, 23, 12, 10, 12, 14, 4, 0, 0, 8, 4, 4]}, "mean_frequency_cm-1": 438, "mean_frequency_by_element_cm-1": {"Cu": 206, "In": 171, "P": 643, "O": 497}, "debye_temperature_of_the_mean_frequency_K": 841, "widest_gap_cm-1": 325, "branch_groups": [{"branches": 32, "range_cm-1": [0, 216], "kinetic_energy_percent": {"O": 39, "In": 30, "Cu": 24}}, {"branches": 16, "range_cm-1": [233, 362], "kinetic_energy_percent": {"O": 59, "Cu": 21, "In": 11}}, {"branches": 28, "range_cm-1": [371, 595], "kinetic_energy_percent": {"O": 84, "P": 11}}, {"branches": 4, "range_cm-1": [612, 636], "kinetic_energy_percent": {"O": 80, "P": 19}}, {"branches": 12, "range_cm-1": [961, 1094], "kinetic_energy_percent": {"O": 74, "P": 26}}, {"branches": 4, "range_cm-1": [1109, 1174], "kinetic_energy_percent": {"O": 62, "P": 38}}], "zero_point_energy_meV_per_atom": 81.5, "vibrational_free_energy_meV_per_atom": {"50 K": 81, "100 K": 80, "200 K": 71, "298 K": 55, "600 K": -26, "1000 K": -186}, "vibrational_entropy_J_per_K_mol_atoms": {"50 K": 1.3, "100 K": 4.8, "200 K": 12.1, "298 K": 18.4, "600 K": 32.3, "1000 K": 44.1}, "isochoric_heat_capacity_J_per_K_mol_atoms": {"50 K": 3.0, "100 K": 7.5, "200 K": 13.7, "298 K": 17.4, "600 K": 22.1, "1000 K": 23.8}, "isochoric_specific_heat_at_298_K_J_per_g_K": 0.48, "mean_on_site_force_constant_N_per_m": {"Cu": 208, "In": 267, "P": 990, "O": 318}, "rms_displacement_along_one_axis_at_298_K_Å": {"Cu": 0.08, "In": 0.069, "P": 0.068, "O": 0.097}, "rms_displacement_along_one_axis_at_0_K_Å": {"Cu": 0.041, "In": 0.033, "P": 0.039, "O": 0.059}, "rms_displacement_by_axis_at_298_K_Å": {"Cu": {"a": 0.092, "b": 0.074, "c": 0.071}, "In": {"a": 0.069, "b": 0.068, "c": 0.069}, "P": {"a": 0.074, "b": 0.069, "c": 0.061}, "O": {"a": 0.101, "b": 0.107, "c": 0.083}}}, "structure": {"cell": {"a": 7.84, "b": 6.645, "c": 7.277}, "sites": [["Cu", "4a", 0, 0, 0], ["In", "4c", 0.1774, 0.25, 0.2874], ["P", "4c", 0.3951, 0.25, 0.8583], ["O", "4c", 0.0681, 0.25, 0.5489], ["O", "4c", 0.2457, 0.25, 0.9925], ["O", "4c", 0.4319, 0.25, 0.3762], ["O", "8d", 0.1215, 0.563, 0.2308]], "relaxed_in": "r²SCAN", "starting_structure": "a measured one from the Crystallography Open Database"}, "ground_state": {"method": "r²SCAN", "program": "dft", "energy_above_hull_meV_per_atom": 15, "magnetic_order": "antiferromagnetic"}, "notes_on_the_results": {"notes": ["The zone's boundary is listed only where a wave doubles the cell. The softest mode there has 40% of its kinetic energy on In, 25% on O and 25% on Cu, and moves the atoms mostly along b. O moves furthest.", "The forces are those of its calculated antiferromagnetic order at 0 K.", "The remaining notes are on the crystal's structure and ground state.", "Without a U, the gap in r²SCAN of a compound with moments on an open d shell can be several times too narrow."]}, "run_times": {"this_property": ["r²SCAN single point, 251 runs (spin-polarised): from 39 s (64 atoms, 32 k-points) to 6.7 min (128 atoms, 16 k-points) on 16 vCPUs, summing to 13 h.", "PBEsol+U single point, 3 runs (64 atoms, spin-polarised): from 19 s (18 k-points) to 35 s (54 k-points) on 16 vCPUs (AMD EPYC), summing to 81 s.", "PBEsol+U search for the lowest filling of the orbitals (64 atoms, 4 k-points, spin-polarised, light settings): 1.7 min on 4 vCPUs (AMD EPYC).", "PBEsol+U relaxation (64 atoms, 18 k-points, spin-polarised, 7 steps): 56 s on 16 vCPUs (AMD EPYC).", "PBEsol+U single point with band energies, 2 runs (64 atoms, 54 k-points, spin-polarised): 69 s (bands at 35 k-points) and 1.8 min (bands at 59 k-points) on 16 vCPUs (AMD EPYC).", "PBEsol+U DFPT permittivity and Born charges with their ground state (64 atoms, 24 k-points, 32-point k-mesh for the field's response in a reduced basis, spin-polarised): 20 min on 32 vCPUs (AMD EPYC).", "phonopy, phonon spectrum and thermal properties from given force constants (32 atoms): 24 s on 4 vCPUs (Intel Xeon).", "phonopy, phonon density of states from given force constants (32 atoms): 7 s on 4 vCPUs (Intel Xeon).", "phonopy, phonon dispersion from given force constants (32 atoms): 2 s on 4 vCPUs (Intel Xeon).", "Together these used 224 vCPU-hours."]}}